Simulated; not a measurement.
{"step": "Ru(acac)3* → Ru(acac)2* + acac*", "covered_by": "NH*, 6 in the cell, or 3.8 a nm²", "abbreviations": {"acac": "acetylacetonate, C5H7O2"}, "face": "Ru(0001)", "about": "Part of a network of reactions for the thermal atomic layer deposition of Ru on itself. The slab was cut from the crystal at rev-vdW-DF2's lattice (a = 2.711, c = 4.276 Å), and is 6.4 Å thick, with its lowest 50% of atoms held. In rev-vdW-DF2's tests of this slab with Cl, CO and an adatom, a finer k-mesh than the energies' moved an energy of adsorption by up to 0.01 eV (0.5%), a wider cell (where the site was the same) by 0.01 eV (0.6%), and more held layers by 0.07 eV (3.3%), where the percentages are of those energies' mean size.", "method": "Plane-wave PAW DFT in our DFT code. rev-vdW-DF2 made the structures and vibrations, from starts that learned potentials proposed, and r²SCAN+rVV10, optB88-vdW and RPBE are single points on those structures. optB88-vdW is close kin to rev-vdW-DF2, so their agreement shows little. RPBE has no dispersion, so it binds large fragments too weakly, to the slab and to each other. A star marks what is adsorbed. Energies are electronic, with no zero-point energy unless they say so. PET-MAD ran with D3 dispersion. The slab is Ru100, with its lowest 50 atoms held, in a cell of 1.59 nm² by 27.5 Å, with a dipole correction. Its k-mesh is 2×2 shifted for structures and 3×3 shifted for energies, which are extrapolated from a Gaussian smearing of 0.2 eV. Each energy had a search for lower electronic states. rev-vdW-DF2's also tested for a magnet, and the other methods have spin only where it found one. In a bond or a structure the slab's atoms are marked (s) and the layer's (l), and z is from the slab's highest atom under the layer alone. Atoms count as bonded within 1.22 times the sum of their covalent radii plus 0.1 Å, and hollows of different stacking aren't told apart. Wavenumbers are with the slab held still, so by the reduced mass the stretch of a bond to one of its atoms is too low, by up to about half where that atom is much the lighter. The layer is held still too, so the stretch of a heavy atom's bond to one of its light atoms can be several times too low. The layer's copies are spectators, and whatever the equation names is added to them. Every structure has that same count, which stay whole on the slab but are arranged anew, and its energy is taken against the layer alone, as its own search arranged it, which needn't be the lowest way. What is added can squeeze the spectators into the rest of a small cell, which can cost more than on a wide face at this coverage. Only a metal atom that is added, bare or in a complex, may bond to spectators, and not if one of its ligands is their like. Any other bond to one counts as another species, and so as another step. Whether such a layer would form, or last at a process's temperature, isn't tested here. Each reactant and product is at its lowest found, in a cell of its own with the whole layer. But Ru(acac)3* was sought by landing the free molecule, so a lower form may lie behind a barrier. A path may pass through such a form, and the values still count from the given one.", "the_layer_alone_in_rev-vdW-DF2": {"copies_by_their_bonds": {"N to 3 Ru": 6}}, "search": "The learned potential PET-MAD began 64 scans, tried tops in 96 further arrangements of the spectators, and refined the lowest. DFT tried 3 of its lowest paths, and a lower one may exist. Moves between sites, of the spectators too, are taken to be faster than the step.", "known_errors": ["Against 15 barriers of small molecules on Ru, Rh, Ir and NiAl, derived from measurements (three are those of functionals that match molecular beams, one of them RPBE), the mean absolute error was 0.41 eV (46% of the mean size) in rev-vdW-DF2, 0.50 (55%) in r²SCAN+rVV10, 0.35 (39%) in optB88-vdW and 0.16 (18%) in RPBE. On average rev-vdW-DF2 put the 7 from the gas 0.56 eV (77%) too low, the 5 splittings on the surface 0.29 eV (31%) too low and the 3 recombinations 0.28 eV (22%) too high. In rev-vdW-DF2, 29 differences between them of over 0.2 eV (0.87 on average) were 58% off, and 86% had the right sign. So rev-vdW-DF2 missed our pass mark (0.2 eV and 25%, with differences under 50% off and 85% right in sign). RPBE met it. Trends between faces are barely tested. No measured case had a halogen, a precursor or a large ligand, or was on Mo or a silicide.", "In all 26 whole reactions that were checked against tabulated enthalpies (of metal halides, carbonyls and RuO₄), all four methods put the way from the gaseous precursor to the film too far uphill, by a mean 1.6 to 1.9 eV a molecule (47% to 57% of the mean size). Their spread doesn't show this error, and how it's shared among the steps is unknown.", "That check is of clean faces. Among spectators only two values were checked, water's binding among O on Ru and CO's barrier to burning among O on Rh (with 0.44 of a layer, against the measured 0.5), and the mean absolute error was 0.18 eV (20% of the mean size) in rev-vdW-DF2, 0.33 (37%) in r²SCAN+rVV10, 0.18 (21%) in optB88-vdW and 0.27 (30%) in RPBE. These are too few for a pass.", "A lower arrangement may exist. A fragment that is no step's reactant has seldom had such a start.", "Of 161 random states and tops on covered faces, a search twice as long from another seed found one lower by over 0.1 eV for 29 (18%), by 1.12 eV at most, and only a higher one for 25. It found one for 1 of the 2 that had none.", "In 14 random cases with no spin in the narrower cells, VASP's r²SCAN+rVV10 gave the saddles' heights over their two ends within 0.008 eV of this program's on average (1.0% of their mean size), and 0.04 eV at worst."], "outcome": "The top is a saddle that was converged on DFT's forces, with a negative curvature along its mode. DFT relaxations from its two sides gave the structures before and after it. Those could stop at 0.05 eV/Å, so either may be a shelf and no true minimum. It's the highest point of a path of several stages, not all of which DFT followed. The reactants are still whole on both sides of this saddle, so it only changes how they're bound. A further search went on from there towards the products, and its top lies 0.29 eV lower in rev-vdW-DF2.", "top_above_the_reactants_eV": {"covered": {"rev-vdW-DF2": 0.53, "r²SCAN+rVV10": 0.58, "optB88-vdW": 0.56, "RPBE": 0.57, "range": "0.05 eV, 9% of their mean size (0.05 eV without RPBE)"}, "clean": {"rev-vdW-DF2": 0.41, "r²SCAN+rVV10": 0.45, "optB88-vdW": 0.37, "RPBE": 0.32}}, "top_above_the_free_molecule_eV": {"covered": {"rev-vdW-DF2": -1.7, "r²SCAN+rVV10": -2.16, "optB88-vdW": -1.68, "RPBE": 2.78, "range": "4.94 eV, 237% of their mean size (0.48 eV without RPBE)", "signs": "differ, but only by RPBE's"}, "clean": {"rev-vdW-DF2": -2.89, "r²SCAN+rVV10": -3.43, "optB88-vdW": -2.86, "RPBE": 1.33}}, "rise_of_the_top_from_the_clean_face_eV": {"rev-vdW-DF2": 1.19, "r²SCAN+rVV10": 1.26, "optB88-vdW": 1.18, "RPBE": 1.45, "range": "0.27 eV, 21% of their mean size (0.08 eV without RPBE)", "signs": "agree"}, "rates": {"about": "By transition-state theory, at kT/h over the highest in free energy of the top and the two sides, with no tunnelling, diffusion or count of equivalent paths. Where two fragments meet, a constant is per site, and is to be multiplied by both coverages. The adsorbate's atoms vibrate harmonically on a rigid slab, with imaginary modes and those under 50 cm⁻¹ raised to that, which understates the entropy of what is loosely bound. They leave out the layer's own vibrations and the entropy of its arrangements. The products apart have no energy here, so no rise to them is counted.", "°C": [200, 300, 400], "forward": {"rev-vdW-DF2_zero_point_change_to_the_top_eV": -0.01, "rev-vdW-DF2_prefactor_over_the_top_at_300_°C_per_s": "2.0e+12", "log10_rate_constant_per_s": {"rev-vdW-DF2": [6.7, 7.7, 8.4], "r²SCAN+rVV10": [6.2, 7.3, 8.0], "optB88-vdW": [6.3, 7.4, 8.1], "RPBE": [6.2, 7.3, 8.1], "range": [0.5, 0.4, 0.4], "range_without_RPBE": [0.5, 0.4, 0.4]}}, "from_the_gas": {"about": "Of an ideal gas that is trapped at every collision, and then either leaves or takes this step, on 15 sites a nm². It assumes a free way to where the path begins, which may be a ready hole in the layer, so the real chance may be orders of magnitude lower.", "collisions_per_site_and_s_at_10_Pa": [4000.0, 3700.0, 3400.0], "log10_chance_per_collision_if_the_way_in_is_free": {"rev-vdW-DF2": [0.0, 0.0, 0.0], "r²SCAN+rVV10": [0.0, 0.0, 0.0], "optB88-vdW": [0.0, 0.0, 0.0], "RPBE": [-40.2, -35.1, -31.4], "range": [40.2, 35.1, 31.4], "range_without_RPBE": [0.0, 0.0, 0.0]}}}, "in_rev-vdW-DF2": {"apart": {"Ru(acac)3*": "Ru to 1 Ru; C to 1 Ru (×5); O to 1 Ru (×2); O to 2 Ru"}, "along_the_path": {"before": {"eV_against_the_top_on_the_structures_mesh": -0.11, "parting_Ru1–O43_Å": 2.07, "bonded": "Ru to 1 Ru; C to 1 Ru (×5); O to 1 Ru (×3)"}, "top": {"eV_against_the_top_on_the_structures_mesh": 0.0, "parting_Ru1–O43_Å": 2.1, "bonded": "Ru to 2 Ru; C to 1 Ru (×5); O to 1 Ru (×2); O to 2 Ru"}, "after": {"eV_against_the_top_on_the_structures_mesh": -0.33, "parting_Ru1–O43_Å": 2.25, "bonded": "Ru to 3 Ru; C to 1 Ru (×5); O to 1 Ru (×2); O to 3 Ru"}}, "at_the_top": {"bonds_to_the_slab_Å": {"Ru1–Ru(s)": [2.88, 3.12], "C6–Ru(s)": [2.19], "O7–Ru(s)": [2.0], "C8–Ru(s)": [2.27], "C34–Ru(s)": [2.17], "O35–Ru(s)": [2.1, 2.33], "C36–Ru(s)": [2.38], "C38–Ru(s)": [2.24], "O43–Ru(s)": [2.15]}, "own_bonds_Å": {"C2–C6": 1.52, "Ru1–O7": 2.08, "C6–O7": 1.42, "C6–C8": 1.49, "C8–C10": 1.44, "C10–C11": 1.51, "Ru1–O15": 2.03, "C10–O15": 1.28, "C16–C20": 1.51, "Ru1–O21": 2.03, "C20–O21": 1.28, "C20–C22": 1.41, "C22–C24": 1.4, "C24–C25": 1.51, "Ru1–O29": 2.03, "C24–O29": 1.29, "C30–C34": 1.51, "C34–O35": 1.4, "C34–C36": 1.46, "C36–C38": 1.43, "C38–C39": 1.51, "Ru1–O43": 2.1, "C38–O43": 1.38}, "bader_charge_e": -1.4, "bader_charges_e": {"Ru1": 1.3, "C2": 0.03, "C6": 0.35, "O7": -0.96, "C8": -0.14, "C10": 0.76, "C11": 0.01, "O15": -1.09, "C16": 0.02, "C20": 0.75, "O21": -1.06, "C22": -0.06, "C24": 0.72, "C25": 0.02, "O29": -1.05, "C30": 0.03, "C34": 0.4, "O35": -0.98, "C36": -0.11, "C38": 0.45, "C39": 0.03, "O43": -1.03}, "work_function_eV": {"the_layer_alone": 4.18, "with_it": 3.35}, "wavenumbers_cm-1": "18i 27 46 56 75 80 88 94 111 120 136 146 157 168 173 177 191 195 202 215 221 226 236 244 248 252 258 261 265 273 286 298 312 322 371 387 399 412 420 428 434 450 499 516 531 551 561 572 587 602 638 641 662 670 761 776 783 807 810 850 894 929 931 935 945 984 988 998 1000 1000 1005 1007 1008 1012 1013 1055 1056 1134 1151 1180 1181 1197 1259 1261 1322 1326 1331 1339 1342 1345 1366 1395 1397 1401 1404 1405 1411 1412 1416 1421 1423 1425 1430 1433 1448 1462 1507 1525 2879 2893 2925 2938 2943 2944 2948 2978 2984 2992 3001 3008 3012 3013 3014 3024 3027 3039 3047 3047 3108", "to_the_nearest_spectators_Å": ["H33–H(l) 2.28", "H14–H(l) 2.33", "O43–N(l) 2.62"], "structure_Å": "Ru1 0.00 0.00 2.56; C2 2.28 3.23 3.00; H3 1.89 2.95 4.00; H4 2.44 4.31 2.97; H5 3.24 2.73 2.83; C6 1.28 2.83 1.92; O7 1.26 1.43 1.73; C8 -0.09 3.42 2.08; H9 -0.06 4.49 2.29; C10 -1.13 2.77 2.83; C11 -2.23 3.61 3.43; H12 -2.32 4.58 2.90; H13 -1.99 3.80 4.49; H14 -3.18 3.06 3.38; O15 -1.19 1.53 3.14; C16 -1.67 -1.86 6.09; H17 -1.67 -2.95 5.92; H18 -2.67 -1.48 5.86; H19 -1.44 -1.69 7.15; C20 -0.64 -1.20 5.20; O21 -0.99 -1.06 3.98; C22 0.59 -0.82 5.75; H23 0.77 -1.06 6.80; C24 1.60 -0.15 5.07; C25 2.92 0.15 5.74; H26 3.72 -0.40 5.21; H27 2.92 -0.15 6.79; H28 3.15 1.22 5.65; O29 1.52 0.30 3.86; C30 -2.91 -3.35 2.92; H31 -3.90 -2.99 2.60; H32 -2.68 -2.93 3.90; H33 -2.94 -4.45 2.98; C34 -1.87 -2.91 1.91; O35 -1.93 -1.55 1.63; C36 -0.55 -3.54 2.05; H37 -0.62 -4.54 2.47; C38 0.79 -3.02 2.09; C39 1.80 -3.77 2.93; H40 2.82 -3.58 2.57; H41 1.62 -4.85 2.91; H42 1.73 -3.40 3.98; O43 1.13 -1.68 2.00; Ru(s) -0.86 -1.27 -0.16; Ru(s) 0.50 1.03 -0.08; Ru(s) 1.90 3.35 -0.11; Ru(s) -0.80 3.40 -0.08; Ru(s) -2.11 -3.64 -0.12; Ru(s) -3.45 -1.26 -0.12; Ru(s) 0.58 -3.69 -0.04; Ru(s) 1.85 -1.37 0.00; H(l) -4.90 -5.30 2.18; H(l) -4.78 4.24 2.17; N(l) 3.25 -0.45 1.07"}}, "notes": ["On the clean face, the reactants are still whole on both sides of the saddle, so it only changes how they're bound.", "In RPBE the reactant lies above the free molecule at this structure, so barriers and rates from that state mean little there."], "doubts": ["The barrier to getting through the layer from the gas has no estimate here, and may be what limits this step."], "run_times": ["a search for a fragment's layers with the learned potential PET-MAD (162 atoms): 2,599 s on 16 vCPUs (AMD EPYC).", "anneals by molecular dynamics, and relaxations with a learned potential, and not DFT (112 atoms): 93 s on one shared H100.", "relaxations with a learned potential, and not DFT (112 atoms): 1 s on one shared H100.", "rev-vdW-DF2 relaxation of a slab in our DFT code, 4 runs (112 atoms): 84 to 139 s each on 16 vCPUs (AMD EPYC).", "rev-vdW-DF2 single point on a slab in our DFT code, with a search for lower electronic states, 3 runs (112 atoms): 53 to 820 s each on 16 vCPUs (AMD EPYC).", "a search for a fragment's poses with the learned potential PET-MAD (143 atoms): 813 s on 16 vCPUs (AMD EPYC).", "a search for a step's saddles with the learned potential PET-MAD, 3 runs (143 to 155 atoms): 2,295 to 8,292 s each on 16 vCPUs (AMD EPYC, Intel Xeon).", "a search for a fragment's poses among spectators with the learned potential PET-MAD (155 atoms): 750 s on 16 vCPUs (AMD EPYC).", "rev-vdW-DF2 search for a saddle and its ends in our DFT code, with the learned potential PET-MAD choosing the steps, 2 runs (155 atoms): 3,123 to 3,597 s each on 16 vCPUs (AMD EPYC).", "r²SCAN+rVV10 single point on a slab in our DFT code, with a search for lower electronic states, 2 runs (112 to 155 atoms): 317 to 3,463 s each on 16 vCPUs (AMD EPYC, Intel Xeon).", "optB88-vdW single point on a slab in our DFT code, with a search for lower electronic states, 2 runs (112 to 155 atoms): 142 s each on 16 vCPUs (AMD EPYC).", "RPBE single point on a slab in our DFT code, with a search for lower electronic states, 2 runs (112 to 155 atoms): 80 to 152 s each on 16 vCPUs (AMD EPYC, Intel Xeon).", "a run of our DFT code that needed more memory (155 atoms): 733 s on 16 vCPUs (Intel Xeon).", "rev-vdW-DF2 single point on a slab in our DFT code, with a search for lower electronic states (155 atoms): 737 s on 32 vCPUs (AMD EPYC).", "rev-vdW-DF2 force constants of an adsorbate by finite differences in our DFT code, 8 runs (155 atoms): 967 to 2,451 s each on 16 vCPUs (AMD EPYC, Intel Xeon)."]}